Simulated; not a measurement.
{"formula": "Nb4Ir5In", "space_group": "P4/mmm", "property": "optical response and colour of a metal", "method": {"name": "r²SCAN", "program": "dft", "known_error": "In our tests on 21 metals, its reflectance near 633 nm missed the measured one by 4 percentage points in the median, but by 19 to 28 in copper, TiN and AuAl₂, and in an earlier test by 38 in VN."}, "notes": ["The spectrum is that of independent particles, without local fields or spin–orbit coupling. The free electrons' damping isn't calculated, but taken as 0.1 eV. The transitions between bands are smeared by 0.1 eV, and their lifetimes, which would smooth peaks and dips, are left out.", "A reflectance is a flat surface's at normal incidence, and the colour is that of its mirror reflection in daylight. They and ε are means over polarisations. The film is free-standing and has that mean ε, and the sunlight is AM1.5G. The sphere is far smaller than the wavelength, and a value for a range is a mean over photon energy.", "The lowest plasmon is taken as the first energy at which ε₁ rises through zero with an ε₂ under 2, or under 5 if that zero is sharp. The strongest peak of energy loss can lie far higher. Over 8 eV ε₁ often grazes zero, so the plasmon can be many eV wide, and another zero could have counted. Its energy hasn't been tested against measurement."], "values": {"unscreened_plasma_energy_of_free_electrons_eV": 6.37, "least_unscreened_plasma_energy_over_polarisations_eV": 5.61, "polarisation_of_plasmon_and_onset": "across c", "lowest_plasmon_eV": 13.08, "interband_onset_eV": null, "reflectance_percent": {"450 nm": 59, "550 nm": 59, "633 nm": 52, "650 nm": 51}, "permittivity_at_633_nm": {"ε1": 13, "ε2": 24}, "interband_ε2": {"0.5 eV": 57, "0.75 eV": 31, "1 eV": 17, "1.25 eV": 17, "1.5 eV": 17, "2 eV": 25, "3 eV": 22, "5 eV": 14}, "colour_CIELAB": {"L*": 81, "a*": -4, "b*": -2, "C*": 4}, "sunlight_absorbed_by_an_opaque_piece_percent": 38, "daylight_through_a_10_nm_film_percent": 13, "width_of_hyperbolic_range_eV": 0.0, "absorption_of_a_small_sphere_in_water_um2_per_um3": {"400 to 700 nm": 9.3, "700 to 1350 nm": 6.0}, "mean_interband_ε2_from_800_to_2500_nm": 25}, "structure": {"cell": {"a": 2.896, "c": 19.128}, "sites": [["Nb", "2g", 0, 0, 0.0999], ["Nb", "2g", 0, 0, 0.3001], ["Ir", "1c", 0.5, 0.5, 0], ["Ir", "2h", 0.5, 0.5, 0.1997], ["Ir", "2h", 0.5, 0.5, 0.3963], ["In", "1b", 0, 0, 0.5]], "relaxed_in": "r²SCAN", "starting_structure": "a calculated one from the Alexandria database"}, "ground_state": {"method": "r²SCAN", "program": "dft", "energy_above_hull_meV_per_atom": 42, "magnetic_order": "none"}, "notes_on_the_results": {"notes": ["The free electrons' plasma energy is 6.37 eV (6.7 across c and 5.6 along c). The plasmon is given for light polarised across c, where the crystal conducts best. That polarisation's ε₁ first rises through zero at 1.45 eV, but with an ε₂ of 18 that is too damped to count as a plasmon. The lowest zero that is sharp, or has little loss, is the plasmon at 13.08 eV.", "Up to 8 eV, the mean ε₂ of the transitions between bands has a local peak of 33 at 2.3 eV. For light polarised across c, the ε₂ of the transitions between bands is already over 1 at 0.3 eV, the lowest energy that is looked at, so no onset is given. A clear window, in which it stays under 1 just above the plasmon, is looked for only where the plasmon lies under 5 eV.", "At 633 nm, depending on the polarisation, it reflects 53% across c and 51% along c, a contrast of 2 points.", "Between 0.5 and 5 eV, a small sphere of it in water absorbs with its most prominent peak at 1.48 eV, where its cross-section for each volume is 8.4 μm² per μm³ and ε is −0.28 + 18i for the polarisation that absorbs most. By 5 eV that cross-section has risen further, to 39. The sphere's plasmon needs ε₁ near −3.5 and a small ε₂.", "From 3.07 eV to 4.69 eV, ε₁ is negative for one polarisation and positive for another, and that is the widest of several such stretches. But to count as hyperbolic it has to be larger in size than ε₂ in both, and no such range is 0.05 eV wide. Within that stretch it comes nearest at 3.48 eV, where ε is −4.1 + 19i across c and 3.3 + 15i along c."]}, "run_times": {"this_property": ["r²SCAN single point with independent-particle optics (10 atoms, 484 k-points, 242-point k-mesh for the optics, 173 bands, k·p interpolation between the k-points): 2.8 min on 4 vCPUs (AMD EPYC)."]}}